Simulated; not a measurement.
{"subject": "A step of wet etching: the Si–O bond of Si(OSiH₃)₂F–OSiH₃, attacked in water by OH⁻, with 3 further water molecules", "context": "The cluster is a free molecule that stands for one site of SiO₂, with no lattice to hold it. The etchant is met in TMAH, KOH and ammonia baths. Clusters and etchants are crossed systematically, so this needn't be a workable etch, and one step's rate isn't a film's etch rate.", "cluster_smiles": "F[Si:1](O[SiH3])(O[SiH3])[O:2][SiH3]", "etchant_smiles": "[OH-:3]", "numbered_atoms": "1 is the centre, 2 leaves it, and 3 or an atom like it attacks. Protons on N, O, S and halogens are free to move, so the names are of the starting forms.", "total_charge": -1, "method": {"search": "A learned potential (OrbMol-v2), with a correction for the solvent that we fitted to DFT, searched at random for the complexes, intermediates and saddles, with protons passing directly or by way of the other molecules. It kept only paths on which the named etchant breaks the named bond, though a water may bind the centre too, and which leave the cluster's other bonds whole. So an attack by another of the molecules, on another bond or on a capping group may be faster. Most of that search ran on a quicker network that we taught to copy the potential, which then refined the lowest. All structures are closed shells, so no path by way of radicals, or of the solid's own electrons and holes, was searched.", "structures_and_vibrations": "B3LYP-D4 in PySCF, in a C-PCM continuum of water with SMD's radii (but at least 2 Å for metals), then converged the lowest candidates, followed each saddle downhill to both its ends by relaxations in short steps, and gave the vibrations, by differences of its forces. Its basis is def2-SVP on H to F, and def2-TZVP on heavier atoms without the main groups' f functions, with diffuse functions on N, chalcogens and halogens. Every structure, vibration and energy here is from DFT or beyond. ", "energies": "Final energies are single points by PySCF, in the def2-TZVPD basis with density fitting, in SMD's continuum of water at 25 °C, with SMD18's radii for Br and I and at least 2 Å for each metal. Elements past Kr have def2's scalar-relativistic core potentials, and there is no other relativity, no spin–orbit coupling and no counterpoise correction. The second continuum is C-PCM, with 1.2 times the van der Waals radii (1.32 Å for H, and at least 2.4 Å for metals) and no surface tensions. The values in a vacuum are on the same structures. There most ions with two or more negative charges don't bind their last electrons, which only the basis holds in. CCSD(T) is a composite estimate of its basis limit in a vacuum, with ωB97M-V's solvation energy added: Hartree–Fock in quadruple zeta, MP2's correlation extrapolated from triple and quadruple zeta (both by PySCF), and Psi4's DLPNO-CCSD(T) less its local MP2 in triple zeta, with its normal cut-offs, but for a tight one on pairs and looser ones on triples. The bases are jun-cc-pV(n+d)Z for H, B to F and Al to Cl, cc-pwCVnZ for the d block, and aug-cc-pwCVnZ less its highest diffuse shell for the heavier p block, with core potentials from Cu on. The d block's outer cores and the heavier p block's d shells are correlated, and other cores are frozen. On 14 small reactions of ours, the local approximation was 0.014 eV (0.6% of their mean size) from canonical CCSD(T) on average, and at most 0.04 eV (3%), and bound every complex a little too weakly.", "charges_and_bond_orders": "Charges, Wiberg's bond orders (both in intrinsic atomic orbitals) and frontier levels are ωB97M-V's in SMD. Atoms are numbered by their lines in that point's own structure, and angles are in degrees.", "free_energies": "A free energy adds to each method's energy the zero-point and thermal terms of a rigid rotor and harmonic oscillator, with Grimme's free-rotor entropy for soft modes, at 1 mol/L. Each state is the lowest arrangement that was found for it, with no symmetry number or entropy of conformers, so values are for one bond. Changes of conformer and of hydrogen bonds, the moves of protons away from an intermediate's centre or within the reactants' and products' complexes, and a metal's uptake of water are all taken to be fast.", "barriers_and_rates": "The barrier is the largest rise in free energy along the path, from the separate reactants, their complex, or any intermediate that is reached before that rise's top. B3LYP-D4, with estimated thermal terms, judges which minima off the path are so reached. But where such a minimum seemed deep enough to raise the barrier, and its way in lay within about 30 kJ/mol of that top, ωB97M-V at 25 °C settles it for all methods. Every method's barrier is along the path that is lowest by ωB97M-V, which needn't be its own lowest. Rates are Eyring's, with no tunnelling or recrossing. The continuum is that of pure water at 25 °C at every temperature, which is a rough stand-in for a hot or concentrated bath, and its own entropy is counted in the energy. Bringing molecules together costs a gas's entropy here, so a barrier from the separate reactants probably grows too fast with temperature, by roughly 15 kJ/mol in 100 K, and these rates give no reliable activation energy."}, "known_errors": "These calculations missed their check against measurements, in every method. On 31 measured rates of molecules in water, ωB97M-V's barriers are 13 kJ/mol (17%) off on average, which is over a hundredfold in rate. It orders 49 of 53 clearly different pairs of molecules' rates rightly, but its differences are about as far off as the measured ones are large. Against 19 etch rates of Si, Ge and their compounds, each taken as one site's barrier, it's 27 kJ/mol (30%) off, and orders only 16 of 21 clear pairs rightly, so it doesn't predict selectivities. Its 22 activation energies are 30 kJ/mol (51%) too low on average. No molecule tested an oxidation, fluoride's attack on Si, or any bond of Si or Ge but Si–O, and nothing tested HfO₂, ZrO₂, a low-k film or any III–V compound but AlN. For Si–O bonds, ωB97M-V's barriers are 13 kJ/mol (19%) too high on average for four methylsiloxanes with H₃O⁺ and OH⁻, but 30 (30%) too low against six etch rates of silica. Water's own path also runs in such a bath, so a barrier above water's doesn't mean that this etchant slows the step. In our own tests, three new searches in place of the one, with an earlier and less thorough way of following them up, moved 102 barriers by 4 kJ/mol (6%) on average, 13 of them by over 10, and by at most 26. Converging and vibrating the structures again in a triple-zeta basis on every atom moved 21 smaller cases' barriers by 1.2 kJ/mol (1.4%) on average, and by at most 4. The forces leave out the grid's response. Adding it, on a finer grid, moved 34 structures' free energies by 0.3 kJ/mol on average (0.4% of a typical barrier), and by at most 3.", "separate_reactants": {"about": "The zero of every level is the cluster alone at 1 mol/L, and the etchant together with its waters at 1 mol/L, each in the continuum.", "cluster": {"centre": "Si2", "centre's_charge": 2.02, "centre's_neighbours": [{"atoms": "Si2–O7", "group": "O(Si), which leaves", "length_ang": 1.605, "bond_order": 0.75, "charge": -1.02, "hydrogen_bonds_accepted": 0}, {"atoms": "Si2–F1", "group": "F", "length_ang": 1.605, "bond_order": 0.63, "charge": -0.58, "hydrogen_bonds_accepted": 0, "angle_from_the_leaving_atom": 107}, {"atoms": "Si2–O3", "group": "O(Si)", "length_ang": 1.606, "bond_order": 0.75, "charge": -1.02, "hydrogen_bonds_accepted": 0, "angle_from_the_leaving_atom": 112}, {"atoms": "Si2–O5", "group": "O(Si)", "length_ang": 1.606, "bond_order": 0.75, "charge": -1.02, "hydrogen_bonds_accepted": 0, "angle_from_the_leaving_atom": 112}], "highest_filled_eV": -11.24, "lowest_empty_eV": 0.705}, "etchant_with_its_waters": {"molecules": "OH⁻ + 3 H₂O", "highest_filled_eV": -9.85}}, "mechanism": "associative: the centre takes a new group, and the bond breaks afterwards", "lowest_path_found": [{"point": "the reactants' complex", "molecules": "Si₄H₉O₃F + OH⁻ + 3 H₂O", "free_energy_at_25_C_kJ_per_mol": {"ωB97M-V": 31.2, "PBE0-D3(BJ)": 38.0, "r²SCAN-D4": 30.9, "LC-ωPBE-D3(BJ)": 36.9, "CCSD(T)": 38.2, "ωB97M-V in C-PCM": 33.8}, "energy_without_thermal_terms_by_ωB97M-V_kJ_per_mol": -38.3, "centre": "Si2", "centre's_charge": 2.0, "centre's_neighbours": [{"atoms": "Si2–O7", "group": "O(Si), which leaves", "length_ang": 1.605, "bond_order": 0.76, "charge": -1.01, "hydrogen_bonds_accepted": 0}, {"atoms": "Si2–F1", "group": "F", "length_ang": 1.612, "bond_order": 0.62, "charge": -0.59, "hydrogen_bonds_accepted": 0, "angle_from_the_leaving_atom": 105}, {"atoms": "Si2–O3", "group": "O(Si)", "length_ang": 1.616, "bond_order": 0.73, "charge": -1.01, "hydrogen_bonds_accepted": 1, "angle_from_the_leaving_atom": 113}, {"atoms": "Si2–O5", "group": "O(Si)", "length_ang": 1.607, "bond_order": 0.75, "charge": -1.01, "hydrogen_bonds_accepted": 0, "angle_from_the_leaving_atom": 115}], "imaginary_modes_counted_as_real_per_cm": ["12i"]}, {"point": "held point 1", "what": "No clearly lower saddle was found for this part, in which Si2–O9 forms. So B3LYP-D4 held that bond at a series of lengths, and relaxed each structure from its neighbour, starting from an arrangement that the learned potential had searched for. This is that scan's highest point.", "scan's_lengths_ang": [1.72, 1.81, 1.95, 2.11, 2.28, 2.46, 2.62], "scan's_B3LYP-D4_energies_above_a_minimum_with_the_bond_whole_kJ_per_mol": [23.6, 21.5, 32.2, 46.7, 60.2, 65.5, 66.2], "free_energy_at_25_C_kJ_per_mol": {"ωB97M-V": 36.8, "PBE0-D3(BJ)": 44.5, "r²SCAN-D4": 35.1, "LC-ωPBE-D3(BJ)": 44.7, "CCSD(T)": 47.1, "ωB97M-V in C-PCM": 36.8}, "energy_without_thermal_terms_by_ωB97M-V_kJ_per_mol": -40.9, "centre": "Si2", "centre's_charge": 1.97, "centre's_neighbours": [{"atoms": "Si2–O7", "group": "O(Si), which leaves", "length_ang": 1.618, "bond_order": 0.74, "charge": -1.01, "hydrogen_bonds_accepted": 0}, {"atoms": "Si2–F1", "group": "F", "length_ang": 1.634, "bond_order": 0.58, "charge": -0.61, "hydrogen_bonds_accepted": 0, "angle_from_the_leaving_atom": 100}, {"atoms": "Si2–O3", "group": "O(Si)", "length_ang": 1.616, "bond_order": 0.74, "charge": -1.01, "hydrogen_bonds_accepted": 0, "angle_from_the_leaving_atom": 117}, {"atoms": "Si2–O5", "group": "O(Si)", "length_ang": 1.614, "bond_order": 0.73, "charge": -1.01, "hydrogen_bonds_accepted": 0, "angle_from_the_leaving_atom": 117}, {"atoms": "Si2–O9", "group": "OH", "length_ang": 2.621, "bond_order": 0.12, "charge": -0.9, "hydrogen_bonds_accepted": 2, "angle_from_the_leaving_atom": 79}], "other_imaginary_modes_counted_as_real_per_cm": ["9i"]}, {"point": "intermediate 1", "what": "an adduct", "molecules": "Si₄H₁₀O₄F⁻ + 3 H₂O", "free_energy_at_25_C_kJ_per_mol": {"ωB97M-V": -29.6, "PBE0-D3(BJ)": -18.5, "r²SCAN-D4": -26.6, "LC-ωPBE-D3(BJ)": -22.6, "CCSD(T)": -22.0, "ωB97M-V in C-PCM": -30.4}, "energy_without_thermal_terms_by_ωB97M-V_kJ_per_mol": -115.9, "centre": "Si2", "centre's_charge": 1.89, "centre's_neighbours": [{"atoms": "Si2–O7", "group": "O(Si), which leaves", "length_ang": 1.76, "bond_order": 0.53, "charge": -1.01, "hydrogen_bonds_accepted": 1}, {"atoms": "Si2–F1", "group": "F", "length_ang": 1.748, "bond_order": 0.46, "charge": -0.63, "hydrogen_bonds_accepted": 0, "angle_from_the_leaving_atom": 178}, {"atoms": "Si2–O3", "group": "O(Si)", "length_ang": 1.673, "bond_order": 0.66, "charge": -1.01, "hydrogen_bonds_accepted": 0, "angle_from_the_leaving_atom": 91}, {"atoms": "Si2–O5", "group": "O(Si)", "length_ang": 1.669, "bond_order": 0.67, "charge": -1.02, "hydrogen_bonds_accepted": 0, "angle_from_the_leaving_atom": 91}, {"atoms": "Si2–O9", "group": "OH", "length_ang": 1.688, "bond_order": 0.67, "charge": -0.88, "hydrogen_bonds_accepted": 1, "angle_from_the_leaving_atom": 91}]}, {"point": "saddle 1", "what": "Between the two ends of its descents, Si2–O7 breaks.", "unstable_mode_per_cm": "140i", "that_mode_mostly_changes": ["Si2–O7"], "free_energy_at_25_C_kJ_per_mol": {"ωB97M-V": 20.7, "PBE0-D3(BJ)": 26.4, "r²SCAN-D4": 17.3, "LC-ωPBE-D3(BJ)": 28.0, "CCSD(T)": 31.1, "ωB97M-V in C-PCM": 16.3}, "energy_without_thermal_terms_by_ωB97M-V_kJ_per_mol": -63.8, "centre": "Si2", "centre's_charge": 1.95, "centre's_neighbours": [{"atoms": "Si2–O7", "group": "O(Si), which leaves", "length_ang": 2.433, "bond_order": 0.17, "charge": -1.03, "hydrogen_bonds_accepted": 2}, {"atoms": "Si2–F1", "group": "F", "length_ang": 1.652, "bond_order": 0.56, "charge": -0.62, "hydrogen_bonds_accepted": 0, "angle_from_the_leaving_atom": 179}, {"atoms": "Si2–O3", "group": "O(Si)", "length_ang": 1.626, "bond_order": 0.72, "charge": -1.01, "hydrogen_bonds_accepted": 0, "angle_from_the_leaving_atom": 82}, {"atoms": "Si2–O5", "group": "O(Si)", "length_ang": 1.63, "bond_order": 0.7, "charge": -1.01, "hydrogen_bonds_accepted": 0, "angle_from_the_leaving_atom": 81}, {"atoms": "Si2–O11", "group": "OH", "length_ang": 1.622, "bond_order": 0.8, "charge": -0.92, "hydrogen_bonds_accepted": 0, "angle_from_the_leaving_atom": 82}]}, {"point": "the products' complex", "molecules": "Si₃H₆O₃F⁻ + SiH₄O + 3 H₂O", "free_energy_at_25_C_kJ_per_mol": {"ωB97M-V": -19.6, "PBE0-D3(BJ)": -20.0, "r²SCAN-D4": -21.7, "LC-ωPBE-D3(BJ)": -16.9, "CCSD(T)": -16.5, "ωB97M-V in C-PCM": -19.9}, "energy_without_thermal_terms_by_ωB97M-V_kJ_per_mol": -91.5, "centre": "Si2", "centre's_charge": 1.94, "centre's_neighbours": [{"atoms": "Si2–O7", "group": "OH(Si), which leaves", "length_ang": 3.54, "bond_order": 0, "charge": -0.92, "hydrogen_bonds_accepted": 1}, {"atoms": "Si2–F1", "group": "F", "length_ang": 1.621, "bond_order": 0.61, "charge": -0.59, "hydrogen_bonds_accepted": 0}, {"atoms": "Si2–O3", "group": "O(Si)", "length_ang": 1.633, "bond_order": 0.7, "charge": -1.02, "hydrogen_bonds_accepted": 0}, {"atoms": "Si2–O5", "group": "O(Si)", "length_ang": 1.633, "bond_order": 0.7, "charge": -1.02, "hydrogen_bonds_accepted": 0}, {"atoms": "Si2–O11", "group": "O", "length_ang": 1.577, "bond_order": 0.94, "charge": -1.03, "hydrogen_bonds_accepted": 3}]}], "barrier": {"at_25_C_kJ_per_mol": {"ωB97M-V": 50.3, "PBE0-D3(BJ)": 44.9, "r²SCAN-D4": 43.9, "LC-ωPBE-D3(BJ)": 50.6, "CCSD(T)": 53.1, "ωB97M-V in C-PCM": 46.6}, "range_over_the_methods_kJ_per_mol": 9.2, "that_range_as_percent_of_ωB97M-V's_barrier": 18, "by_ωB97M-V_it_runs": "from intermediate 1 to saddle 1", "its_parts_by_ωB97M-V_kJ_per_mol": {"energy_in_a_vacuum": 39.3, "the_continuum": 12.8, "zero_point_energy": -3.0, "thermal_enthalpy": -2.1, "minus_T_times_entropy": 3.3}, "the_same_rise_by_the_structures'_B3LYP-D4_kJ_per_mol": 39.4}, "rates": [{"celsius": 25, "barrier_by_ωB97M-V_kJ_per_mol": 50.3, "log10_of_the_rate_per_second_with_1_mol_per_L_of_etchant": {"ωB97M-V": 4.0, "PBE0-D3(BJ)": 4.9, "r²SCAN-D4": 5.1, "LC-ωPBE-D3(BJ)": 3.9, "CCSD(T)": 3.5, "ωB97M-V in C-PCM": 4.6}}, {"celsius": 80, "barrier_by_ωB97M-V_kJ_per_mol": 51.0, "log10_of_the_rate_per_second_with_1_mol_per_L_of_etchant": {"ωB97M-V": 5.3, "PBE0-D3(BJ)": 4.5, "r²SCAN-D4": 5.9, "LC-ωPBE-D3(BJ)": 4.5, "CCSD(T)": 4.2, "ωB97M-V in C-PCM": 5.7}}], "net_reaction": {"about": "That bond's reaction with the neutral reagent, between separate molecules in the continuum with no explicit water, each at 1 mol/L but for water, which is pure. Against eight measured equilibria, ωB97M-V's net reactions are 28 kJ/mol (109%) too favourable for the four in which HF replaces a borate's OH, and 6 (47%) off on average for the rest.", "smiles": "F[Si](O[SiH3])(O[SiH3])O[SiH3] + O >> O[SiH3] + O[Si](F)(O[SiH3])O[SiH3]", "free_energy_at_25_C_kJ_per_mol": {"ωB97M-V": 5.2, "PBE0-D3(BJ)": 6.0, "r²SCAN-D4": 4.6, "LC-ωPBE-D3(BJ)": 7.8, "CCSD(T)": 7.5, "ωB97M-V in C-PCM": 6.1}, "energy_without_thermal_terms_by_ωB97M-V_kJ_per_mol": 18.9}, "other_saddles_or_held_points": {"about": "These are the structures' own B3LYP-D4 energies, with no thermal terms, above the reactants' complex. None is on the paths above.", "list": [{"between": ["intermediate 1", "an adduct"], "is_a_saddle": true, "energy_kJ_per_mol": 7.9, "changing_bonds_ang": ["O–H 1.31", "O–H 1.05", "O–H 1.47", "O–H 1.14"]}, {"between": ["the reactants' complex", "an adduct"], "is_a_saddle": true, "energy_kJ_per_mol": 20.9, "changing_bonds_ang": ["Si–O 2.32"]}]}, "starts_in_the_search": 8881, "series": ["Si–OSiH₃, with F or OSiH₃ on the centre, in which what changes is the number of OSiH₃ groups on the centre", "Si(OSiH₃)₂R–OSiH₃, in which what changes is the group R on the centre", "Si(OSiH₃)₂F–OSiH₃ with each etchant"], "structures_ang": {"the separate cluster": ["F -1.086 2.367 -0.563", "Si -0.433 0.937 -0.238", "O 0.934 1.213 0.558", "Si 2.558 0.988 0.772", "O -1.490 0.125 0.658", "Si -1.911 -0.629 2.069", "O -0.168 0.209 -1.644", "Si -0.313 -1.086 -2.662", "H 3.202 2.317 0.859", "H 2.765 0.236 2.030", "H 3.104 0.226 -0.376", "H -2.403 -1.984 1.737", "H -2.980 0.158 2.723", "H -0.724 -0.715 2.952", "H 1.004 -1.755 -2.765", "H -0.735 -0.583 -3.988", "H -1.322 -2.026 -2.122"], "the reactants' complex": ["F -1.449 -3.030 -1.587", "Si -1.088 -1.582 -0.975", "O -0.798 -1.844 0.593", "Si -1.388 -1.552 2.118", "O -2.393 -0.682 -1.240", "Si -3.168 0.777 -1.201", "O 0.221 -1.118 -1.778", "Si 1.166 0.110 -2.356", "O -0.387 1.111 0.241", "O 2.244 -1.696 1.085", "O 3.405 2.685 0.563", "O 1.853 0.847 1.552", "H -1.613 -2.863 2.769", "H -0.391 -0.779 2.885", "H -2.664 -0.810 2.024", "H -4.435 0.594 -1.946", "H -2.352 1.816 -1.866", "H -3.470 1.165 0.193", "H 0.333 1.270 -2.741", "H 2.184 0.497 -1.362", "H 1.842 -0.426 -3.563", "H -0.367 2.012 -0.110", "H 1.366 -2.004 0.814", "H 2.102 -0.709 1.283", "H 2.817 1.957 0.968", "H 4.245 2.246 0.366", "H 0.476 1.023 0.772", "H 1.712 0.986 2.499"], "held point 1": ["F 3.119 -1.316 1.118", "Si 1.681 -0.926 0.445", "O 2.021 -1.140 -1.120", "Si 1.426 -1.641 -2.575", "O 1.516 0.610 0.914", "Si 0.933 1.681 2.019", "O 0.722 -2.022 1.151", "Si -0.865 -2.472 1.284", "O -0.652 -0.300 -0.571", "O -2.659 0.891 0.531", "O -1.824 3.349 -0.457", "O 0.190 1.878 -1.684", "H 0.952 -0.490 -3.373", "H 2.545 -2.300 -3.289", "H 0.328 -2.616 -2.383", "H -0.395 1.247 2.509", "H 1.874 1.758 3.164", "H 0.835 3.006 1.372", "H -1.690 -1.430 1.927", "H -1.446 -2.922 0.001", "H -0.830 -3.647 2.194", "H -2.560 0.777 1.487", "H -1.060 -0.881 -1.227", "H -1.860 0.388 0.121", "H -2.213 2.552 -0.026", "H -1.048 2.965 -0.928", "H 1.084 2.011 -1.338", "H -0.122 0.994 -1.266"], "intermediate 1": ["F 1.605 0.295 1.326", "Si 0.677 0.028 -0.130", "O 1.888 0.756 -1.025", "Si 3.311 1.491 -0.657", "O -0.557 0.971 0.480", "Si -0.748 1.818 1.875", "O -0.241 -0.305 -1.595", "Si 0.109 0.053 -3.154", "O 0.723 -1.615 0.259", "O -0.469 -2.163 2.672", "O -2.803 -0.958 -0.979", "O -3.026 -1.328 1.790", "H 3.888 1.970 -1.938", "H 4.273 0.552 -0.030", "H 3.113 2.658 0.237", "H -0.678 0.953 3.078", "H -2.096 2.437 1.821", "H 0.259 2.901 1.999", "H -1.026 -0.447 -3.975", "H 1.345 -0.617 -3.633", "H 0.235 1.513 -3.398", "H -0.154 -1.487 3.292", "H 0.273 -2.159 -0.404", "H 0.028 -1.984 1.837", "H -1.871 -0.732 -1.227", "H -2.996 -1.781 -1.452", "H -2.143 -1.617 2.108", "H -2.917 -1.204 0.821"], "saddle 1": ["F 2.883 -0.592 1.509", "Si 1.380 -0.317 0.880", "O 1.824 0.049 -0.641", "Si 1.846 -0.376 -2.228", "O 0.722 -1.793 1.094", "Si 1.033 -3.407 1.164", "O -0.829 0.123 -0.041", "Si -1.643 -1.112 -0.685", "O -1.699 1.510 1.993", "O -0.473 2.439 -1.203", "O 0.962 0.881 1.890", "O -1.758 3.984 0.630", "H 2.985 0.329 -2.862", "H 2.032 -1.841 -2.360", "H 0.591 0.023 -2.904", "H 1.928 -3.804 0.051", "H 1.676 -3.747 2.456", "H -0.257 -4.124 1.048", "H -0.777 -2.065 -1.443", "H -2.678 -0.638 -1.657", "H -2.373 -1.929 0.332", "H -1.814 2.417 1.635", "H -0.584 1.521 -0.793", "H 0.475 2.626 -1.156", "H -1.556 0.946 1.176", "H 0.022 1.180 1.950", "H -1.299 3.486 -0.098", "H -2.620 4.230 0.262"], "the products' complex": ["F 2.016 2.395 0.658", "Si 1.055 1.097 0.517", "O 0.065 1.152 1.814", "Si -0.115 0.681 3.384", "O 2.071 -0.167 0.707", "Si 2.261 -1.793 0.526", "O -1.780 -0.463 -0.918", "Si -2.569 -0.784 0.493", "O 1.456 -0.024 -2.967", "O -0.901 3.308 -1.847", "O 0.271 1.110 -0.852", "O -0.267 -2.209 -2.547", "H 0.600 1.628 4.273", "H 0.438 -0.682 3.570", "H -1.559 0.689 3.705", "H 0.956 -2.479 0.675", "H 3.196 -2.261 1.575", "H 2.828 -2.086 -0.811", "H -3.678 -1.711 0.164", "H -3.123 0.452 1.103", "H -1.675 -1.434 1.487", "H 1.222 0.496 -3.749", "H -1.844 3.198 -1.657", "H -0.472 2.497 -1.463", "H -0.992 0.179 -0.897", "H 1.033 0.456 -2.200", "H -0.883 -1.728 -1.957", "H 0.388 -1.516 -2.785"]}, "run_times": ["search by a learned potential (OrbMol-v2) plus a model of solvation (28 atoms): 769 s on 32 vCPUs (Intel Xeon).", "convergence of saddles, with the descents to their ends, by B3LYP-D4 in C-PCM water, in PySCF, 4 runs (28 atoms): 536 to 640 s each on 16 vCPUs (AMD EPYC, Intel Xeon).", "relaxation of the lowest candidates by B3LYP-D4 in C-PCM water, in PySCF, 3 runs (28 atoms): 355 to 529 s each on 16 vCPUs (AMD EPYC, Intel Xeon).", "vibrations by B3LYP-D4 in C-PCM water, in PySCF, 6 runs (28 atoms): 556 to 887 s each on 32 vCPUs (AMD EPYC, Intel Xeon).", "def2-TZVPD single points in PySCF, in four functionals in SMD water, and in ωB97M-V also in C-PCM and a vacuum, 8 runs (28 atoms): 467 to 709 s each on 8 vCPUs (AMD EPYC, Intel Xeon).", "search by a learned potential (OrbMol-v2) plus a model of solvation, 5 runs (11 to 28 atoms): 109 to 1,660 s each on 16 vCPUs (AMD EPYC).", "relaxed scan of a bond by B3LYP-D4 in C-PCM water, in PySCF (28 atoms): 646 s on 16 vCPUs (AMD EPYC).", "relaxation of the lowest candidates by B3LYP-D4 in C-PCM water, in PySCF (17 atoms): 213 s on 8 vCPUs (AMD EPYC).", "vibrations by B3LYP-D4 in C-PCM water, in PySCF, 2 runs (14 to 17 atoms): 130 to 227 s each on 16 vCPUs (AMD EPYC).", "relaxation of the lowest candidates by B3LYP-D4 in C-PCM water, in PySCF, 4 runs (3 to 14 atoms): 17 to 327 s each on 4 vCPUs (AMD EPYC).", "vibrations by B3LYP-D4 in C-PCM water, in PySCF, 3 runs (3 to 11 atoms): 7 to 101 s each on 4 vCPUs (AMD EPYC).", "search by a learned potential (OrbMol-v2) plus a model of solvation, 2 runs (3 to 6 atoms): 10 to 18 s each on 4 vCPUs (AMD EPYC).", "def2-TZVPD single points in PySCF, in four functionals in SMD water, and in ωB97M-V also in C-PCM and a vacuum, 5 runs (3 to 17 atoms): 18 to 256 s each on 4 vCPUs (AMD EPYC)."]}